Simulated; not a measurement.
{"formula": "La4ScZn5", "space_group": "P4/mmm", "property": "electric field gradients and quadrupole couplings", "method": {"name": "r²SCAN", "program": "dft", "known_error": "In our tests on 74 crystals, none a known magnet or with a U, 83 quadrupole couplings lay typically 10% from the measured ones, but small ones can be far off, and in four salts with nearly degenerate d orbitals Fe's Mössbauer splittings were mostly 1.6 to 3 times too large."}, "notes": ["The gradients are for atoms at rest. Vzz is the tensor's principal value of largest size. A coupling is the size of eQVzz/h, for the isotope's tabulated quadrupole moment Q (Stone, IAEA, INDC(NDS)-0833, 2021). A site's number counts its element's sites in the structure's order."], "caution": "Some of these results are doubtful; see the notes after them.", "structure": {"cell": {"a": 3.64, "c": 18.639}, "sites": [["La", "2g", 0, 0, 0.187], ["La", "2g", 0, 0, 0.3957], ["Sc", "1a", 0, 0, 0], ["Zn", "1d", 0.5, 0.5, 0.5], ["Zn", "2h", 0.5, 0.5, 0.0752], ["Zn", "2h", 0.5, 0.5, 0.2927]], "relaxed_in": "r²SCAN", "starting_structure": "a calculated one from the Alexandria database"}, "values": {"sites": {"La1": {"Vzz_1e21_V_per_m2": -5.48, "asymmetry": 0.0, "isotope": "139La", "quadrupole_coupling_size_MHz": 27.3, "highest_NQR_line_MHz": 5.85}, "La2": {"Vzz_1e21_V_per_m2": -4.68, "asymmetry": 0.0, "isotope": "139La", "quadrupole_coupling_size_MHz": 23.3, "highest_NQR_line_MHz": 5.0}, "Sc": {"Vzz_1e21_V_per_m2": 2.15, "asymmetry": 0.0, "Vzz_axis": "along c", "isotope": "45Sc", "quadrupole_coupling_size_MHz": 11.4, "highest_NQR_line_MHz": 2.45}, "Zn1": {"Vzz_1e21_V_per_m2": -0.33, "asymmetry": 0.0, "isotope": "67Zn", "quadrupole_coupling_size_MHz": 0.967, "highest_NQR_line_MHz": 0.29}, "Zn2": {"Vzz_1e21_V_per_m2": -1.31, "asymmetry": 0.0, "isotope": "67Zn", "quadrupole_coupling_size_MHz": 3.88, "highest_NQR_line_MHz": 1.16}, "Zn3": {"Vzz_1e21_V_per_m2": -0.37, "asymmetry": 0.0, "isotope": "67Zn", "quadrupole_coupling_size_MHz": 1.08, "highest_NQR_line_MHz": 0.325}}}, "ground_state": {"method": "r²SCAN", "program": "dft", "energy_above_hull_meV_per_atom": 28, "magnetic_order": "ferromagnetic", "kind_of_order_is_decided_in_this_method": false}, "notes_on_the_results": {"notes": ["At La1, La2, Zn1, Zn2 and Zn3, a coarser mesh of k-points may change the gradient by up to a quarter, or by 0.04 × 10²¹ V/m² where it is small.", "The gradients are those of the magnetic state, whose order, uneven filling of the orbitals or slight distortion can give a site a gradient or an asymmetry that the structure's symmetry forbids. Where it makes a site's atoms differ, the largest is given. Vzz runs from −0.37 to −0.34 at Zn3. An NQR line leaves out the hyperfine field of that order, which would split it.", "The remaining notes are on the crystal's structure and ground state.", "The magnetic order is undecided, since the lowest states are too close to rank with confidence. DFT often gives a metal weak moments that the real one lacks, so this one's may not be real."]}, "run_times": {"this_property": ["r²SCAN single point with electric field gradients, 2 runs (10 atoms, spin-polarised): 2.0 min (784 k-points) and 2.4 min (1,536 k-points) on 16 vCPUs (AMD EPYC)."]}}